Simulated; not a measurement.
{"formula": "CH4LiN3", "space_group": "P2_1/c", "property": "band gap", "method": {"name": "HSE06, without phonons or spin–orbit coupling, but for the values that name the coupling", "program": "dft"}, "notes": ["HSE06's band edges were sought on its k-mesh, at points where the ground state's bands lie at or near their edges, and where its own levels pointed to a narrower gap. So a place that symmetry doesn't fix is usually taken from those bands, and is only rough.", "Coordinates of k are in the reciprocal axes of the conventional cell."], "structure": {"cell": {"a": 7.145, "b": 4.473, "c": 8.98, "beta": 102.9}, "sites": [["Li", "4e", 0.1498, 0.1202, 0.4806], ["C", "4e", 0.2502, 0.6297, 0.699], ["N", "4e", 0.1184, 0.6593, 0.1554], ["N", "4e", 0.3136, 0.0131, 0.0803], ["N", "4e", 0.3194, 0.5487, 0.8437], ["H", "4e", 0.0889, 0.565, 0.251], ["H", "4e", 0.3163, 0.631, 0.4912], ["H", "4e", 0.4244, 0.1075, 0.3493], ["H", "4e", 0.4389, 0.1284, 0.1151]], "relaxed_in": "r²SCAN+rVV10", "starting_structure": "a measured one from the Crystallography Open Database"}, "values": {"band_gap_eV": 5.82, "gap_type": "indirect", "valence_top_at": "near k = (0, 0.34, 0)", "conduction_bottom_at": "Γ", "least_direct_gap_eV": 5.94, "least_direct_gap_at": "Γ", "band_gap_with_spin_orbit_eV": 5.82}, "ground_state": {"method": "r²SCAN+rVV10", "program": "dft", "energy_above_hull_meV_per_atom": 10, "band_gap_eV": 4.78, "magnetic_order": "none"}, "notes_on_the_results": {"notes": ["Spin–orbit coupling doesn't change the gap in r²SCAN on this structure, and so is taken not to change HSE06's."], "on_the_method": {"known_error": "In our tests on crystals other than halides to which it gave 4 to 6 eV, HSE06 missed 14 measured band gaps by 0.4 eV on average, nearly always too narrow, and 28 edges of absorption by as much, either way."}}, "run_times": {"this_property": ["HSE06 single point with band energies (36 atoms, 30 k-points, bands at 7 k-points): 29 s on 16 vCPUs (AMD EPYC).", "r²SCAN single point (36 atoms, 36 k-points): 11 s on 4 vCPUs (AMD EPYC).", "r²SCAN single point (36 atoms, 144 k-points): 9 s on 16 vCPUs (AMD EPYC).", "r²SCAN single point with band energies, 2 runs (36 atoms, 36 k-points): 6 s (bands at 14 k-points) and 10 s (bands at 93 k-points) on 16 vCPUs (AMD EPYC).", "r²SCAN+SOC single point with band energies (36 atoms, 36 k-points, with a search for the band edges over many further k-points): 12 s on 16 vCPUs (AMD EPYC).", "Together these used 18 vCPU-minutes.", "Of these, the runs added for a study of the band edges with spin–orbit coupling (methods run: r²SCAN, r²SCAN+SOC) used 11 vCPU-minutes.", "A calculation may also rest on runs that weren't added for it."]}}